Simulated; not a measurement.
{"formula": "Mg6Se5S", "space_group": "C2/m", "property": "point defect", "of": {"defect": "interstitial S"}, "method": {"name": "HSE06 supercell at one k-point, with the atoms held where r²SCAN left them after a search in PBEsol, and corrected for its size", "program": "VASP 6.6.1, with our DFT code for the band gap and the permittivities, and pydefect 0.10.1 for the correction", "known_error": "This sort of defect wasn't checked systematically, but donors' levels deeper than 0.1 eV were 0.3 eV from measured ones on average, and anion vacancies' 0.5 eV."}, "notes": ["Charges from 0 to −2 were calculated, in a supercell of 48 atoms whose images lie 10.2 Å apart. There, at one mean-value k-point, away from Γ, VASP relaxed nine defect structures with PBEsol, and then, with r²SCAN, the best at each charge that the defect held. A relaxation stops, often at its first step in the second functional, once it is predicted to gain under 4 meV more in the first or 8 meV in the second, and that gain is counted. One that runs out of steps may have up to 50 meV left. The size correction (after Kumagai and Oba) uses a static permittivity of 17.1 to 17.2 by axis.", "VASP then ran HSE06 on one of the defect's structures and on the perfect cell, with the atoms held. Those are the states that were stable in r²SCAN or might become so, and the hybrid hasn't tested any other charge. The valence-band top is the perfect cell's highest level, moved by r²SCAN's step from its k-point to the true top, and the gap of 2.8 eV is HSE06's by our DFT code.", "Only its likeliest places were calculated, so a lower one may have been missed. Only the nearest neighbours are listed, so longer bonds may be left out.", "The remaining notes are on the crystal's structure and ground state.", "The gap in r²SCAN is typically 20 to 30% too narrow, by our tests."], "caution": "Some of these results are doubtful; see the notes after them.", "values": {"host_band_gap_eV": 2.78, "stable_charges": [0], "further_charges_may_be_stable": true, "transition_levels": []}, "structure": {"cell": {"a": 6.65, "b": 11.519, "c": 6.648, "beta": 109.47}, "sites": [["Mg", "4i", 0.2573, 0, 0.7463], ["Mg", "8j", 0.2447, 0.3375, 0.7469], ["Se", "2a", 0, 0, 0], ["Se", "4g", 0, 0.3331, 0], ["Se", "4h", 0, 0.1669, 0.5], ["S", "2d", 0, 0.5, 0.5]], "relaxed_in": "r²SCAN", "starting_structure": "a calculated one from the Alexandria database"}, "ground_state": {"method": "r²SCAN", "program": "our DFT code", "energy_above_hull_meV_per_atom": 16, "magnetic_order": "none"}, "notes_on_the_results": {"notes": ["The defect is neutral at every Fermi level, with no level found in the gap. No positive state was found to be stable in the gap. No negative state was found to be stable in the gap.", "Counting from the valence-band top, the study from r²SCAN's energies, in the same gap, has no level in the gap.", "At a charge of 0, it has 1 S at 2.00 Å, and one S atom has moved 1.0 Å away from it.", "No run was made at a positive charge, since the search stops where PBEsol shows no level of the defect's own for more holes, so such a state isn't ruled out.", "HSE06 often makes so wide a gap too narrow, by a few tenths of an eV or, in the widest, by over 2 eV, so levels may lie further from one edge or both than is given, and one just inside the true gap may be missed."]}, "run_times": {"this_property": ["Our DFT code, r²SCAN single point (12 atoms, 36 k-points): 6 s on 4 vCPUs (AMD EPYC).", "Our DFT code, HSE06 single point with band energies (12 atoms, 36 k-points, bands at 2 k-points): 66 s on 16 vCPUs (AMD EPYC).", "Our DFT code, r²SCAN single point with band energies (12 atoms, 100 k-points, bands at 4 k-points): 13 s on 4 vCPUs (AMD EPYC).", "Our DFT code, r²SCAN DFPT Γ-point phonons, permittivity and Born charges with their ground state (12 atoms, 4×4×4 k-mesh, further k-points of its own for the field's response): 51 s on 16 vCPUs (AMD EPYC).", "pydefect, finite-size charge corrections, 6 runs: 2 s each on 4 vCPUs (AMD EPYC), summing to 12 s.", "Its runs, timed or not, include those on the perfect crystal, and the semilocal search for the defect's structures."]}}